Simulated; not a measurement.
{"formula": "Sr2Ag3RuO6", "space_group": "C2/m", "property": "Bader charges", "method": {"name": "r²SCAN, with Bader's analysis of the density", "program": "our DFT code", "known_error": "In our tests on over 100 crystals, our DFT code's and VASP's mean charges of an element differed by 0.01 e in the median, and by about 0.3 e at most, in perchlorates, where our DFT code's match a calculation with all the electrons."}, "notes": ["A Bader charge is not an oxidation state: in a salt it's usually smaller, and in an alloy it also counts how the atoms share the space.", "Our own script averages the atoms' charges, and gives any maximum of the density on a bond between two like atoms of a non-metal or metalloid to those atoms.", "The remaining notes are on the crystal's structure and ground state.", "r²SCAN can choose the wrong magnetic order, or give one to a crystal that really has none."], "caution": "The crystal's structure or ground state is in some doubt; see the notes after the results.", "structure": {"cell": {"a": 6.035, "b": 10.613, "c": 6.568, "beta": 108.94}, "sites": [["Ag", "2a", 0, 0, 0], ["Ag", "4g", 0, 0.3655, 0], ["Sr", "4h", 0, 0.1672, 0.5], ["Ru", "2d", 0, 0.5, 0.5], ["O", "4i", 0.1653, 0, 0.3272], ["O", "8j", 0.0733, 0.3646, 0.3275]], "relaxed_in": "r²SCAN", "starting_structure": "a calculated one from the Alexandria database"}, "values": {"mean_charges_e": {"Ag": 0.49, "Sr": 1.61, "Ru": 2.14, "O": -1.14}, "mean_basin_volumes_Å3": {"Ag": 24.2, "Sr": 16.9, "Ru": 10.0, "O": 13.7}}, "ground_state": {"method": "r²SCAN", "program": "our DFT code", "energy_above_hull_meV_per_atom": 38, "magnetic_order": "antiferromagnetic"}, "notes_on_the_results": {"notes": ["The remaining notes are on the crystal's structure and ground state.", "Without a U, the gap in r²SCAN of a compound with moments on an open d shell can be several times too narrow.", "The ground state leaves out spin–orbit coupling, which is strong on Ru, and can change or remove the moments, and with them the order and any gap."]}, "run_times": {"this_property": ["Our DFT code, r²SCAN single point with Bader charges (24 atoms, 96 k-points, spin-polarised): 44 s on 16 vCPUs (AMD EPYC)."]}}